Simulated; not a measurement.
{"step": "Ru(acac)2(CO)2* → Ru(acac)(CO)2* + acac*", "covered_by": "Zn*, 25 in the cell, or 15.7 a nm²", "abbreviations": {"acac": "acetylacetonate, C5H7O2"}, "face": "Ru(0001)", "about": "Part of a network of reactions for the thermal atomic layer deposition of Ru on itself. The slab was cut from the crystal at rev-vdW-DF2's lattice (a = 2.711, c = 4.276 Å), and is 6.4 Å thick, with its lowest 50% of atoms held. In rev-vdW-DF2's tests of this slab with Cl, CO and an adatom, a finer k-mesh than the energies' moved an energy of adsorption by up to 0.01 eV (0.5%), a wider cell (where the site was the same) by 0.01 eV (0.6%), and more held layers by 0.07 eV (3.3%), where the percentages are of those energies' mean size.", "method": "Plane-wave PAW DFT in our DFT code. rev-vdW-DF2 made the structures and vibrations, from starts that learned potentials proposed, and r²SCAN+rVV10, optB88-vdW and RPBE are single points on those structures. optB88-vdW is close kin to rev-vdW-DF2, so their agreement shows little. RPBE has no dispersion, so it binds large fragments too weakly, to the slab and to each other. A star marks what is adsorbed. Energies are electronic, with no zero-point energy unless they say so. PET-MAD ran with D3 dispersion. The slab is Ru100, with its lowest 50 atoms held, in a cell of 1.59 nm² by 30 Å, with a dipole correction. Its k-mesh is 2×2 shifted for structures and 3×3 shifted for energies, which are extrapolated from a Gaussian smearing of 0.2 eV. Each energy had a search for lower electronic states. rev-vdW-DF2's also tested for a magnet, and the other methods have spin only where it found one. In a bond or a structure the slab's atoms are marked (s) and the layer's (l), and z is from the slab's highest atom under the layer alone. Atoms count as bonded within 1.22 times the sum of their covalent radii plus 0.1 Å, and hollows of different stacking aren't told apart. Wavenumbers are with the slab held still, so by the reduced mass the stretch of a bond to one of its atoms is too low, by up to about half where that atom is much the lighter. The layer is held still too, so the stretch of a heavy atom's bond to one of its light atoms can be several times too low. The layer serves as the surface. Its atoms stay near their places in the lowest arrangement found in which all touch the slab, and none of the slab's moves by over about 1.8 Å. Each energy is taken against that layer alone. Whatever the equation names is added to the whole layer. Whether such a layer would form, or last at a process's temperature, isn't tested here. Each reactant and product is at its lowest found, in a cell of its own with the whole layer. But Ru(acac)2(CO)2* was sought by landing the free molecule, so a lower form may lie behind a barrier. A path may pass through such a form, and the values still count from the given one.", "the_layer_alone_in_rev-vdW-DF2": {"copies_by_their_bonds": {"Zn to 3 Ru": 25}, "contacts_of_bonding_length_between_copies": {"Zn–Zn": 75}}, "search": "The learned potential PET-MAD began 32 scans, and refined the lowest. DFT tried 2 of its lowest paths, and a lower one may exist. Moves between sites are taken to be faster than the step.", "known_errors": ["Against 15 barriers of small molecules on Ru, Rh, Ir and NiAl, derived from measurements (three are those of functionals that match molecular beams, one of them RPBE), the mean absolute error was 0.41 eV (46% of the mean size) in rev-vdW-DF2, 0.50 (55%) in r²SCAN+rVV10, 0.35 (39%) in optB88-vdW and 0.16 (18%) in RPBE. On average rev-vdW-DF2 put the 7 from the gas 0.56 eV (77%) too low, the 5 splittings on the surface 0.29 eV (31%) too low and the 3 recombinations 0.28 eV (22%) too high. In rev-vdW-DF2, 29 differences between them of over 0.2 eV (0.87 on average) were 58% off, and 86% had the right sign. So rev-vdW-DF2 missed our pass mark (0.2 eV and 25%, with differences under 50% off and 85% right in sign). RPBE met it. Trends between faces are barely tested. No measured case had a halogen, a precursor or a large ligand, or was on Mo or a silicide.", "In all 26 whole reactions that were checked against tabulated enthalpies (of metal halides, carbonyls and RuO₄), all four methods put the way from the gaseous precursor to the film too far uphill, by a mean 1.6 to 1.9 eV a molecule (47% to 57% of the mean size). Their spread doesn't show this error, and how it's shared among the steps is unknown.", "That check is of clean faces. Among spectators only two values were checked, water's binding among O on Ru and CO's barrier to burning among O on Rh (with 0.44 of a layer, against the measured 0.5), and the mean absolute error was 0.18 eV (20% of the mean size) in rev-vdW-DF2, 0.33 (37%) in r²SCAN+rVV10, 0.18 (21%) in optB88-vdW and 0.27 (30%) in RPBE. These are too few for a pass.", "A lower arrangement may exist. A fragment that is no step's reactant has seldom had such a start.", "Of 161 random states and tops on covered faces, a search twice as long from another seed found one lower by over 0.1 eV for 29 (18%), by 1.12 eV at most, and only a higher one for 25. It found one for 1 of the 2 that had none.", "In 14 random cases with no spin in the narrower cells, VASP's r²SCAN+rVV10 gave the saddles' heights over their two ends within 0.008 eV of this program's on average (1.0% of their mean size), and 0.04 eV at worst."], "outcome": "The top is a saddle that was converged on DFT's forces, with a negative curvature along its mode. DFT relaxations from its two sides gave the structures before and after it. Those could stop at 0.05 eV/Å, so either may be a shelf and no true minimum. It's the highest point of a path of several stages, not all of which DFT followed. The reactants are still whole on both sides of this saddle, so it only changes how they're bound. ", "top_above_the_reactants_eV": {"covered": {"rev-vdW-DF2": 1.06, "r²SCAN+rVV10": 0.92, "optB88-vdW": 0.96, "RPBE": 1.92, "range": "1.00 eV, 82% of their mean size (0.14 eV without RPBE)"}, "clean": {"rev-vdW-DF2": 0.7, "r²SCAN+rVV10": 0.76, "optB88-vdW": 0.62, "RPBE": 0.78}}, "top_above_the_free_molecule_eV": {"covered": {"rev-vdW-DF2": 0.56, "r²SCAN+rVV10": 0.25, "optB88-vdW": 0.28, "RPBE": 2.21, "range": "1.96 eV, 238% of their mean size (0.31 eV without RPBE)", "signs": "agree"}, "clean": {"rev-vdW-DF2": -2.18, "r²SCAN+rVV10": -2.94, "optB88-vdW": -2.14, "RPBE": 1.31}}, "rise_of_the_top_from_the_clean_face_eV": {"rev-vdW-DF2": 2.74, "r²SCAN+rVV10": 3.19, "optB88-vdW": 2.41, "RPBE": 0.91, "range": "2.28 eV, 99% of their mean size (0.78 eV without RPBE)", "signs": "agree"}, "rates": {"about": "By transition-state theory, at kT/h over the highest in free energy of the top and the two sides, with no tunnelling, diffusion or count of equivalent paths. Where two fragments meet, a constant is per site, and is to be multiplied by both coverages. The adsorbate's atoms vibrate harmonically on a rigid slab, with imaginary modes and those under 50 cm⁻¹ raised to that, which understates the entropy of what is loosely bound. They leave out the layer's own vibrations and the entropy of its arrangements. The products apart have no energy here, so no rise to them is counted.", "°C": [200, 300, 400], "forward": {"rev-vdW-DF2_zero_point_change_to_the_top_eV": -0.07, "rev-vdW-DF2_prefactor_over_the_top_at_300_°C_per_s": "3.4e+12", "log10_rate_constant_per_s": {"rev-vdW-DF2": [2.0, 3.9, 5.2], "r²SCAN+rVV10": [3.5, 5.1, 6.2], "optB88-vdW": [3.0, 4.7, 5.9], "RPBE": [-7.2, -3.7, -1.2], "range": [10.7, 8.8, 7.4], "range_without_RPBE": [1.5, 1.2, 1.0]}}, "from_the_gas": {"about": "Of an ideal gas that is trapped at every collision, and then either leaves or takes this step, on 15 sites a nm².", "collisions_per_site_and_s_at_10_Pa": [4300.0, 3900.0, 3600.0], "log10_chance_per_collision": {"rev-vdW-DF2": [-11.9, -10.8, -9.9], "r²SCAN+rVV10": [-8.6, -8.0, -7.6], "optB88-vdW": [-8.9, -8.3, -7.8], "RPBE": [-29.5, -25.3, -22.3], "range": [20.9, 17.3, 14.7], "range_without_RPBE": [3.3, 2.8, 2.3]}}}, "in_rev-vdW-DF2": {"apart": {"Ru(acac)2(CO)2*": "no bond to the slab"}, "along_the_path": {"before": {"eV_against_the_top_on_the_structures_mesh": -0.99, "parting_Ru1–O7_Å": 2.07, "bonded": "no bond to the slab"}, "top": {"eV_against_the_top_on_the_structures_mesh": 0.0, "parting_Ru1–O7_Å": 2.12, "bonded": "O to 1 Zn"}, "after": {"eV_against_the_top_on_the_structures_mesh": -0.99, "parting_Ru1–O7_Å": 2.13, "bonded": "Ru to 2 Zn; O to 1 Zn (×2)"}}, "at_the_top": {"bonds_to_the_slab_Å": {"O15–Zn(l)": [2.08]}, "own_bonds_Å": {"C2–C6": 1.51, "Ru1–O7": 2.12, "C6–O7": 1.28, "C6–C8": 1.41, "C8–C10": 1.4, "C10–C11": 1.5, "C10–O15": 1.29, "C16–C20": 1.51, "Ru1–O21": 2.1, "C20–O21": 1.28, "C20–C22": 1.41, "C22–C24": 1.4, "C24–C25": 1.5, "Ru1–O29": 2.05, "C24–O29": 1.29, "Ru1–C30": 1.82, "C30–O31": 1.16, "Ru1–C32": 1.87, "C32–O33": 1.16}, "bader_charge_e": -0.33, "bader_charges_e": {"Ru1": 1.23, "C2": 0.01, "C6": 0.77, "O7": -1.11, "C8": -0.06, "C10": 0.76, "C11": -0.01, "O15": -1.18, "C16": 0.02, "C20": 0.76, "O21": -1.1, "C22": -0.06, "C24": 0.72, "C25": 0.01, "O29": -1.09, "C30": 1.0, "O31": -1.09, "C32": 0.94, "O33": -1.14}, "work_function_eV": {"the_layer_alone": 4.74, "with_it": 4.07}, "wavenumbers_cm-1": "49i 15 24 29 35 36 47 51 62 70 77 80 93 95 108 118 129 141 147 157 163 171 202 210 229 251 256 270 294 379 411 419 430 442 479 494 517 532 535 538 553 584 611 619 644 645 674 741 777 912 915 927 933 980 990 997 1006 1008 1012 1012 1014 1170 1185 1247 1260 1321 1338 1340 1344 1362 1381 1402 1406 1414 1417 1419 1423 1429 1440 1510 1517 1522 1543 1937 2008 2875 2901 2937 2945 2982 2995 3000 3013 3035 3045 3047 3051 3088 3107", "structure_Å": "Ru1 0.00 0.00 5.79; C2 -2.44 -3.60 6.55; H3 -2.95 -3.04 7.34; H4 -3.12 -3.65 5.69; H5 -2.22 -4.62 6.88; C6 -1.19 -2.87 6.11; O7 -1.36 -1.62 5.90; C8 0.01 -3.58 5.97; H9 0.10 -4.54 6.47; C10 1.09 -3.18 5.17; C11 2.37 -3.98 5.27; H12 2.33 -4.86 4.60; H13 3.22 -3.37 4.95; H14 2.52 -4.35 6.29; O15 1.02 -2.20 4.33; C16 3.82 -1.41 7.45; H17 4.39 -1.86 6.62; H18 3.33 -2.21 8.01; H19 4.54 -0.88 8.09; C20 2.79 -0.46 6.88; O21 1.67 -1.00 6.59; C22 3.13 0.88 6.69; H23 4.12 1.20 7.04; C24 2.35 1.84 6.04; C25 2.89 3.23 5.85; H26 3.29 3.33 4.82; H27 2.09 3.97 5.95; H28 3.71 3.45 6.55; O29 1.18 1.66 5.53; C30 -0.47 0.52 7.47; O31 -0.79 0.88 8.52; C32 -1.50 0.96 5.23; O33 -2.45 1.62 5.14; Zn(l) 1.23 -2.31 2.26"}}, "notes": ["Ru(acac)2(CO)2* is bound differently on the clean face (Ru to 1 Ru; O to 1 Ru (×3); C to 1 Ru (×2); H to 1 Ru; C to 2 Ru), so the two faces' values are of unlike states.", "Ru(acac)2(CO)2* is taken as it lands from the gas, with no full bond from its Ru to the slab. A form with one may be much lower, and may be the one in which it lands on another face.", "On the clean face, the reactants are still whole on both sides of the saddle, so it only changes how they're bound.", "The two faces' tops are bound in unlike ways, so their difference includes a change of path.", "In RPBE the reactant lies above the free molecule at this structure, so barriers and rates from that state mean little there."], "run_times": ["a search for a fragment's layers with the learned potential PET-MAD (129 atoms): 1,921 s on 16 vCPUs (Intel Xeon).", "anneals by molecular dynamics, and relaxations with a learned potential, and not DFT (125 atoms): 133 s on one shared H100.", "relaxations with a learned potential, and not DFT (125 atoms): 1 s on one shared H100.", "rev-vdW-DF2 relaxation of a slab in our DFT code, 2 runs (125 atoms): 103 to 199 s each on 16 vCPUs (AMD EPYC, Intel Xeon).", "rev-vdW-DF2 single point on a slab in our DFT code, with a search for lower electronic states, 2 runs (125 atoms): 157 to 946 s each on 16 vCPUs (AMD EPYC, Intel Xeon).", "a search for a fragment's poses with the learned potential PET-MAD (158 atoms): 1,531 s on 16 vCPUs (AMD EPYC).", "a search for a step's saddles with the learned potential PET-MAD (158 atoms): 4,724 s on 16 vCPUs (Intel Xeon).", "rev-vdW-DF2 search for a saddle and its ends in our DFT code, with the learned potential PET-MAD choosing the steps (158 atoms): 22,549 s on 16 vCPUs (AMD EPYC).", "a run of our DFT code that needed more memory, 2 runs (125 to 158 atoms): 373 to 387 s each on 16 vCPUs (Intel Xeon).", "rev-vdW-DF2 single point on a slab in our DFT code, with a search for lower electronic states, 2 runs (125 to 158 atoms): 466 to 1,526 s each on 32 vCPUs (AMD EPYC, Intel Xeon).", "r²SCAN+rVV10 single point on a slab in our DFT code, with a search for lower electronic states, 2 runs (125 to 158 atoms): 500 to 578 s each on 16 vCPUs (AMD EPYC).", "optB88-vdW single point on a slab in our DFT code, with a search for lower electronic states, 2 runs (125 to 158 atoms): 170 to 277 s each on 16 vCPUs (Intel Xeon).", "RPBE single point on a slab in our DFT code, with a search for lower electronic states, 2 runs (125 to 158 atoms): 166 to 202 s each on 16 vCPUs (Intel Xeon).", "rev-vdW-DF2 force constants of an adsorbate by finite differences in our DFT code, 6 runs (158 atoms): 1,776 to 5,304 s each on 16 vCPUs (AMD EPYC, Intel Xeon)."]}